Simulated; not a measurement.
{"formula": "MgCdSn2As4", "space_group": "I-4", "property": "point defect", "of": {"defect": "Mg on Sn's site", "site": ["Sn", "2b", 0, 0, 0.5]}, "method": {"name": "HSE06 supercell at one k-point, with the atoms held where r²SCAN+rVV10 left them after a search in PBEsol, and corrected for its size", "program": "VASP 6.6.1, with our DFT code for the band gap and the permittivities, our DFT code for the step to the valence-band top, and pydefect 0.10.1 for the correction", "known_error": "This sort of defect wasn't checked systematically, but donors' levels deeper than 0.1 eV were 0.3 eV from measured ones on average, and anion vacancies' 0.5 eV. Any check of this hybrid's levels against measurement, here or in the notes, used r²SCAN's step from the supercell's highest filled level to the valence-band top. None was repeated with the hybrid's own step, which is used here. That step is calculated in our DFT code, and is taken to be the same in VASP."}, "notes": ["This Mg has no valence electron left to give once the defect's charge is −2, so at 0 the further holes are on the host's atoms. Only the nearest neighbours are listed, so longer bonds may be left out."], "caution": "Some of these results are doubtful; see the notes after them.", "structure": {"cell": {"a": 6.094, "c": 11.909}, "sites": [["Mg", "2a", 0, 0, 0], ["Cd", "2c", 0, 0.5, 0.25], ["Sn", "2b", 0, 0, 0.5], ["Sn", "2d", 0, 0.5, 0.75], ["As", "8g", 0.2469, 0.2521, 0.8765]], "relaxed_in": "r²SCAN+rVV10", "starting_structure": "a calculated one from the Open Quantum Materials Database"}, "values": {"host_band_gap_eV": 0.84, "stable_charges": [0, -1, -2], "further_charges_may_be_stable": true, "transition_levels": [{"charges": "0/-1", "above_valence_band_eV": null, "below_conduction_band_eV": null}, {"charges": "-1/-2", "above_valence_band_eV": null, "below_conduction_band_eV": null}]}, "ground_state": {"method": "r²SCAN+rVV10", "program": "our DFT code", "energy_above_hull_meV_per_atom": 0, "magnetic_order": "none"}, "notes_on_the_results": {"notes": ["Charges from 0 to −2 were calculated, in a supercell of 48 atoms whose images lie 11.3 Å apart. There, at one mean-value k-point, away from Γ, VASP relaxed nine defect structures with PBEsol, and then, with r²SCAN+rVV10, the best at each charge that the defect held. A relaxation stops, often at its first step in the second functional, once it is predicted to gain under 4 meV more in the first or 8 meV in the second, and that gain is counted. One that runs out of steps may have up to 50 meV left. The size correction (after Kumagai and Oba) uses a static permittivity of 13.8 to 14.3 by axis. Of two sites it is on the one that is lowest at a charge of −2, by 0.01 eV in PBEsol. Its other charges were started only there, and on another site its levels may differ.", "VASP then ran HSE06 on three of the defect's structures and on the perfect cell, with the atoms held. Those are the states that were stable in r²SCAN or might become so, and the hybrid hasn't tested any other charge. The valence-band top is the perfect cell's highest level, moved by HSE06's own step from its k-point to the true top, and the gap of 0.8 eV is HSE06's by our DFT code. These values leave out spin–orbit coupling, which narrows the ground state's gap by 0.08 eV. The step from the perfect cell's highest filled level to the valence-band top is 0.24 eV, by two HSE06 runs in our DFT code on r²SCAN+rVV10's structures: the perfect supercell at its one k-point, and the crystal's own cell on a k-mesh. Having only one k-point shifts that level, usually downwards through the exact exchange, and counting the step from it cancels that error.", "A carrier is widely spread in the hybrid. In so small a cell its exchange with itself and the size correction then make its level too deep, so that isn't settled. In our tests such acceptors came out 0.15 to 0.35 eV deeper than measured.", "As the Fermi level rises through the gap, the defect's charge goes from 0 to −1, then −2. (0/−1) isn't settled, and came out 0.09 eV above the valence-band top and 0.75 eV below the conduction-band bottom. (−1/−2) isn't settled, and came out 0.38 eV above the valence-band top and 0.47 eV below the conduction-band bottom. No positive state was found to be stable in the gap.", "Counting from the valence-band top, the study from r²SCAN+rVV10's energies, in the same gap, has (0/−1) at 0.04 eV; (−1/−2) at 0.30 eV.", "At a charge of −2, it has 4 As at 2.57 Å, where Sn had 4 As at 2.61 Å. At a charge of −1, with one unpaired electron and 42% of the atoms' spin on four As, it has 4 As at 2.56 to 2.60 Å, where Sn had 4 As at 2.61 Å. At a charge of 0, it has 4 As at 2.54 to 2.63 Å, where Sn had 4 As at 2.61 Å.", "At a charge of 0 and −1 a carrier has a wide orbital, which in so small a cell gains up to 0.10 eV too much by exchange with itself, so it may be bound that much less.", "No run was made at a positive charge, since the search stops where PBEsol shows no level of the defect's own for more holes, so such a state isn't ruled out.", "The remaining notes are on the crystal's structure and ground state.", "At its size, the gap in r²SCAN+rVV10 is typically 20 to 40% too narrow, by our tests, and can be under half the real one."]}, "run_times": {"this_property": ["Our DFT code, r²SCAN single point, 2 runs (8 atoms): 11 s (4×4×4 k-mesh) and 19 s (200 k-points) on 4 vCPUs (AMD EPYC).", "Our DFT code, r²SCAN single point with band energies, 3 runs (8 atoms, 5×5×5 k-mesh): from 12 s (bands at 3 k-points) to 30 s (bands at 97 k-points) on 4 vCPUs (AMD EPYC), summing to 56 s.", "Our DFT code, HSE06 single point (8 atoms, 75 k-points): 43 s on 16 vCPUs (AMD EPYC).", "Our DFT code, r²SCAN DFPT Γ-point phonons, permittivity and Born charges with their ground state (8 atoms, 200 k-points, further k-points of its own for the field's response): 2.8 min on 16 vCPUs (AMD EPYC).", "pydefect, finite-size charge corrections, 10 runs: 2 to 3 s each on 4 vCPUs, summing to 23 s.", "Our DFT code, HSE06 single point of the perfect supercell for the step to the valence-band top (48 atoms, 1 k-point): 24 s on 16 vCPUs (Intel Xeon).", "Our DFT code, HSE06 single point with band edges for the step to the valence-band top (8 atoms, 125 k-points): 23 s on 16 vCPUs (Intel Xeon).", "Its runs, timed or not, include those on the perfect crystal, and the semilocal search for the defect's structures."]}}